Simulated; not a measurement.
{"formula": "Ba4Pd", "space_group": "I4/mmm", "property": "optical response and colour of a metal", "method": {"name": "r²SCAN+rVV10", "program": "dft", "known_error": "In our tests on 21 metals, its reflectance near 633 nm missed the measured one by 4 percentage points in the median, but by 19 to 28 in copper, TiN and AuAl₂, and in an earlier test by 38 in VN."}, "notes": ["The spectrum is that of independent particles, without local fields or spin–orbit coupling. The free electrons' damping isn't calculated, but taken as 0.1 eV. The transitions between bands are smeared by 0.1 eV, and their lifetimes, which would smooth peaks and dips, are left out.", "A reflectance is a flat surface's at normal incidence, and the colour is that of its mirror reflection in daylight. They and ε are means over polarisations. The film is free-standing and has that mean ε, and the sunlight is AM1.5G. The sphere is far smaller than the wavelength, and a value for a range is a mean over photon energy.", "Local fields would change ε most for light polarised perpendicular to its layers.", "The lowest plasmon is taken as the first energy at which ε₁ rises through zero with an ε₂ under 2, or under 5 if that zero is sharp. The strongest peak of energy loss can lie far higher."], "caution": "The crystal's structure or ground state is in some doubt; see the notes after the results.", "values": {"unscreened_plasma_energy_of_free_electrons_eV": 2.02, "least_unscreened_plasma_energy_over_polarisations_eV": 1.82, "polarisation_of_plasmon_and_onset": "along c", "lowest_plasmon_eV": 4.84, "interband_onset_eV": null, "width_of_clear_window_above_plasmon_eV": 0.0, "reflectance_percent": {"450 nm": 43, "550 nm": 53, "633 nm": 57, "650 nm": 57}, "permittivity_at_633_nm": {"ε1": -5.5, "ε2": 9.4}, "interband_ε2": {"0.5 eV": 39, "0.75 eV": 32, "1 eV": 25, "1.25 eV": 18, "1.5 eV": 14, "2 eV": 8.8, "3 eV": 4.5, "5 eV": 2.0}, "plasmonic_quality_−ε1/ε2_at_633_nm": 0.59, "colour_CIELAB": {"L*": 78, "a*": 1, "b*": 9, "C*": 9}, "sunlight_absorbed_by_an_opaque_piece_percent": 46, "daylight_through_a_10_nm_film_percent": 49, "width_of_hyperbolic_range_eV": 0.0, "absorption_of_a_small_sphere_in_water_um2_per_um3": {"400 to 700 nm": 42, "700 to 1350 nm": 9.0}, "mean_interband_ε2_from_800_to_2500_nm": 25}, "structure": {"cell": {"a": 6.372, "c": 13.081}, "sites": [["Ba", "4c", 0, 0.5, 0], ["Ba", "4e", 0, 0, 0.2375], ["Pd", "2a", 0, 0, 0]], "relaxed_in": "r²SCAN+rVV10", "starting_structure": "a calculated one from the Open Quantum Materials Database"}, "ground_state": {"method": "r²SCAN+rVV10", "program": "dft", "energy_above_hull_meV_per_atom": 8, "magnetic_order": "none"}, "notes_on_the_results": {"notes": ["The free electrons' plasma energy is 2.02 eV (1.8 across c and 2.4 along c). The plasmon is given for light polarised along c, where the crystal conducts best. That polarisation's ε₁ first rises through zero at 0.65 eV, but with an ε₂ of 22 that is too damped to count as a plasmon. The lowest zero that is sharp, or has little loss, is the plasmon at 4.84 eV. By axis, the lowest plasmons are: 6.66 eV (a zero at 0.27 eV is too damped) across c and 4.84 eV (a zero at 0.65 eV is too damped) along c.", "For light polarised along c, the ε₂ of the transitions between bands is already over 1 at 0.3 eV, the lowest energy that is looked at, so no onset is given. It is over 1 at the plasmon, so no clear window, in which it would stay under 1, opens there.", "At 633 nm, by axis, ε is −4.4 + 10i across c and −7.8 + 8.3i along c. Depending on the polarisation, it reflects 54% across c and 64% along c, a contrast of 11 points by the unrounded values.", "Between 0.5 and 5 eV, a small sphere of it in water absorbs with its most prominent peak at 4.36 eV, where its cross-section for each volume is 104 μm² per μm³ and ε is −1.4 + 2.5i. The sphere's plasmon needs ε₁ near −3.5 and a small ε₂.", "From 0.3 eV, the lowest energy that is looked at, to 0.64 eV, ε₁ is negative for one polarisation and positive for another, and that is the widest of several such stretches. But to count as hyperbolic it has to be larger in size than ε₂ in both, and no such range is 0.05 eV wide. Within that stretch it comes nearest at 0.44 eV, where ε is 11 + 49i across c and −28 + 35i along c.", "The remaining notes are on the crystal's structure and ground state.", "The crystal lies 8 meV per atom above another structure of this formula, one built by analogy with a form of PdCl₄, in space group C2/c."]}, "run_times": {"this_property": ["r²SCAN+rVV10 single point with independent-particle optics (5 atoms, 245 k-points, 123 bands, k·p interpolation between the k-points): 50 s on 4 vCPUs (AMD EPYC)."]}}